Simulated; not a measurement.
{"formula": "Cs3La(N3)6", "space_group": "P-1", "property": "relaxed structure and formation energy", "method": {"name": "r²SCAN", "program": "dft", "known_error": "On compounds other than oxides and halides in our tests, it missed measured formation enthalpies by 0.06 eV per atom and volumes by 1.6% on average. Its competing phases and elements may have used any of our builds. Put on one zero, their energies agreed within 0.13 meV per atom in nine of ten, but about one magnetic run in fifty ended in another state."}, "notes": ["The hull is built from a list of measured and predicted phases of these elements, in the same method. Most of those were relaxed by a learned potential and then loosely by DFT, which in a few left the potential's cell as it was.", "A label such as Cs1 counts that element's sites, in the structure's order.", "The formation energy is relative to bcc Cs, double hcp La and N₂ molecules.", "Our list of phases has no other structure of this formula, so none was compared.", "r²SCAN makes azides too stable beside N₂. In our tests without dispersion, 11 metal azides all came out below their measured formation enthalpies (Gray and Waddington, 1956, Proc. R. Soc. Lond. A 235, 106), by 0.5 to 1.1 eV for each N₃ group. So an azide can seem stable though the real one would release energy by giving off N₂.", "The gap in r²SCAN is typically 20 to 30% too narrow, by our tests."], "values": {"formation_energy_eV_per_atom": -0.162, "energy_above_hull_meV_per_atom": 90, "cohesive_energy_eV_per_atom": 4.35, "band_gap_eV": 4.07, "gap_is_direct": true, "least_direct_gap_eV": 4.07, "density_g_per_cm3": 3.29, "volume_Å3_per_atom": 18.12, "magnetic_order": "none", "dimensions_of_bonding": 3, "is_polar": false, "nearest_neighbours_Å": {"N–N": 1.16, "La–N": 2.57, "Cs–N": 3.15}, "neighbours": {"Cs1": "13 N at 3.15 to 3.83 Å [3 more N at 3.88 to 3.97 Å]", "Cs2": "19 N at 3.18 to 3.90 Å [1 more N at 4.06 Å]", "Cs3": "17 N at 3.18 to 3.97 Å [1 more N at 4.09 Å]", "La": "9 N at 2.57 to 2.79 Å [3 more N at 3.34 to 3.43 Å]", "N1, N2 and N11": "2 N at 1.16 to 1.19 Å (179 to 180° apart)", "N3 and N15": "2 N at 1.16 to 1.18 Å (179° apart) and 2 Cs at 3.20 to 3.60 Å", "N4 and N17": "1 N at 1.17 Å and 4 Cs at 3.20 to 3.51 Å", "N5": "2 N at 1.17 and 1.18 Å (178° apart) and 1 Cs at 3.18 Å", "N6, N9 and N19": "1 N at 1.17 to 1.18 Å, 1 La at 2.57 to 2.71 Å and 2 Cs at 3.22 to 3.64 Å", "N7": "1 N at 1.16 Å and 3 Cs (1 at 3.15, 1 at 3.18 and 1 at 3.40 Å)", "N8": "1 N at 1.18 Å, 1 La at 2.58 Å and 1 Cs at 3.18 Å", "N10": "1 N at 1.16 Å and 3 Cs (1 at 3.28, 1 at 3.31 and 1 at 3.85 Å)", "N12": "1 N at 1.19 Å, 2 La at 2.68 and 2.79 Å and 1 Cs at 3.47 Å", "N13 and N16": "1 N at 1.17 Å, 1 La at 2.73 to 2.74 Å and 3 Cs at 3.24 to 3.47 Å", "N14": "1 N at 1.18 Å, 1 La at 2.59 Å and 2 Cs at 3.61 and 3.62 Å", "N18": "2 N at 1.17 and 1.18 Å (179° apart) and 3 Cs (1 at 3.33, 1 at 3.57 and 1 at 3.82 Å)"}, "lowest_mixture_of_other_formulas": [{"formula": "CsN3", "space_group": "I4/mcm", "share_of_atoms": 0.545, "formation_energy_eV_per_atom": -0.192, "structure_is_from": "the Materials Project"}, {"formula": "N2", "space_group": "Pa-3", "share_of_atoms": 0.318, "formation_energy_eV_per_atom": -0.016, "structure_is_from": "the Materials Project"}, {"formula": "LaN2", "space_group": "C2/c", "share_of_atoms": 0.136, "formation_energy_eV_per_atom": -1.047, "structure_is_from": "OQMD"}], "energy_above_that_mixture_meV_per_atom": 90}, "measured": ["Measured at an unlisted temperature: a = 9.445 Å, b = 9.848 Å, c = 10.105 Å, α = 98.58°, β = 110.13° and γ = 102.12° (Mautner et al., Journal of Molecular Structure 213, 169, 1989; COD 1541212). The relaxed volume is 4.8% smaller. In the measured cell, the relaxed fractional coordinates put every atom within 0.21 Å of its measured place. One N atom's nearest N in the measured crystal lies at 1.24 Å, and in the relaxed one those two lie 1.17 Å apart. Either the calculation or the measurement may be at fault, since published coordinates are often much less sure than the cell.", "Measured: volume 19.03 Å³/atom (diffraction)."], "structure": {"cell": {"a": 9.359, "b": 9.446, "c": 10.17, "alpha": 99.76, "beta": 110, "gamma": 102.03}, "sites": [["Cs", "2i", 0.186, 0.4104, 0.1666], ["Cs", "2i", 0.2315, 0.9661, 0.3871], ["Cs", "2i", 0.2756, 0.5987, 0.6345], ["La", "2i", 0.318, 0.1094, 0.8789], ["N", "1a", 0, 0, 0], ["N", "1e", 0.5, 0.5, 0], ["N", "2i", 0.0029, 0.8202, 0.6167], ["N", "2i", 0.0154, 0.6055, 0.323], ["N", "2i", 0.0563, 0.3335, 0.7552], ["N", "2i", 0.0523, 0.9744, 0.9119], ["N", "2i", 0.1069, 0.2795, 0.4068], ["N", "2i", 0.1133, 0.9228, 0.6396], ["N", "2i", 0.1237, 0.269, 0.8338], ["N", "2i", 0.1991, 0.7056, 0.0365], ["N", "2i", 0.28, 0.7821, 0.9968], ["N", "2i", 0.3646, 0.8606, 0.9566], ["N", "2i", 0.3597, 0.1474, 0.1629], ["N", "2i", 0.3882, 0.2685, 0.7141], ["N", "2i", 0.4475, 0.0838, 0.2206], ["N", "2i", 0.4651, 0.9796, 0.7208], ["N", "2i", 0.4584, 0.7121, 0.4265], ["N", "2i", 0.4661, 0.2779, 0.6444], ["N", "2i", 0.4764, 0.3914, 0.0397]], "relaxed_in": "r²SCAN", "before_relaxation": {"source": "a measured one from the Crystallography Open Database", "space_group": "P-1", "cell": {"a": 9.445, "b": 9.848, "c": 10.105, "alpha": 98.58, "beta": 110.13, "gamma": 102.12}, "sites": [["Cs", "2i", 0.1922, 0.4102, 0.1693], ["Cs", "2i", 0.2287, 0.9694, 0.3839], ["Cs", "2i", 0.2718, 0.589, 0.6373], ["La", "2i", 0.3224, 0.1117, 0.8793], ["N", "1a", 0, 0, 0], ["N", "1e", 0.5, 0.5, 0], ["N", "2i", 0.0112, 0.8235, 0.6199], ["N", "2i", 0.0332, 0.6137, 0.3229], ["N", "2i", 0.0521, 0.3307, 0.7547], ["N", "2i", 0.0579, 0.9832, 0.9134], ["N", "2i", 0.0907, 0.2817, 0.4046], ["N", "2i", 0.1129, 0.9262, 0.6378], ["N", "2i", 0.1338, 0.2734, 0.8342], ["N", "2i", 0.1895, 0.7009, 0.0208], ["N", "2i", 0.2759, 0.7809, 0.9958], ["N", "2i", 0.3639, 0.8617, 0.9615], ["N", "2i", 0.3651, 0.1573, 0.1652], ["N", "2i", 0.3936, 0.2676, 0.7109], ["N", "2i", 0.4531, 0.0889, 0.2273], ["N", "2i", 0.4556, 0.971, 0.7101], ["N", "2i", 0.4618, 0.6957, 0.4369], ["N", "2i", 0.468, 0.2887, 0.639], ["N", "2i", 0.4767, 0.3886, 0.0348]]}}, "notes_on_the_results": {"notes": ["DFT reaches this structure both by itself and after a learned potential has taken the relaxation's first steps. No distortion of lower symmetry was looked for, except any that an order of spins or orbitals brings, so the crystal may be unstable against one.", "Through its 9 N, La shares an edge with 1 La. That count leaves out Cs.", "The relaxed crystal is itself among the listed phases, one from the Materials Project, and the Materials Project or the COD lists a sample in its space group.", "No moments survive from a start with parallel spins.", "The band gap is direct, at the zone-boundary point k = (0, 0, 0.5). The valence bands are as high at a point near k = (0.11, −0.16, 0.09), to within 0.01 eV. Here k is in the reciprocal axes of the conventional cell."]}, "run_times": {"relaxation_and_ground_state": ["The learned potential PET-MAD, first guess at the structure, which DFT may not use (44 atoms): 18 s on 4 vCPUs (Intel Xeon).", "r²SCAN single point, 3 runs (44 atoms): from 18 s (18 k-points, spin-polarised) to 32 s (48 k-points) on 16 vCPUs (AMD EPYC), summing to 80 s.", "r²SCAN relaxation, 2 runs (44 atoms): 24 s (8 k-points, 9 steps) and 44 s (18 k-points, 10 steps) on 16 vCPUs (AMD EPYC).", "r²SCAN single point with band energies, 3 runs (44 atoms, 18 k-points): from 17 s (bands at 15 k-points) to 48 s (bands at 46 k-points) on 16 vCPUs (AMD EPYC), summing to 96 s.", "Together these used 66 vCPU-minutes."]}}